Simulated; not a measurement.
{"title": "Ligand's removal by a hydrogen atom, on β-Si₃N₄(0001) with 6.0 NH₂ and 6.0 NH per nm²: first SiH(NMe₂)₃ binds at N–H and loses NMe₂ as HNMe₂; and in this step an H atom takes the grafted group's NMe₂, as HNMe₂", "sort": "ligand's removal by a hydrogen atom", "process": "Steps of this sort occur in a plasma's half-cycle of atomic layer deposition. These molecules and this surface are one of many combinations that were calculated for comparison, and need not be a working process.", "equation": "N–SiH(NMe₂)₂* + H → N–SiH(NMe₂)* + HNMe₂", "notation": "A star marks what is bound to the surface. The atoms before a grafted atom count the surface's hydrogens that its ligands have taken, and it may be bonded to more. NMe₂ is dimethylamido.", "surface": "β-Si₃N₄(0001) with 6.0 NH₂ and 6.0 NH per nm², carrying the product of N–H* + SiH(NMe₂)₃ → N–SiH(NMe₂)₂* + HNMe₂. Its Si atom is bonded to one NH of the face's own", "molecules": ["SiH(NMe₂)₃, tris(dimethylamino)silane (3DMAS)", "H, hydrogen atom", "HNMe₂, dimethylamine"], "series": [{"series": "on several surfaces: first SiH(NMe₂)₃ binds at X–H and loses NMe₂ as HNMe₂; and in this step an H atom takes the grafted group's NMe₂, as HNMe₂", "what_changes": "the surface", "here": "β-Si₃N₄(0001) with 6.0 NH₂ and 6.0 NH per nm²"}, {"series": "on β-Si₃N₄(0001) with 6.0 NH₂ and 6.0 NH per nm²: first SiHL₃ binds at N–H and loses L as HL; and in this step an H atom takes the grafted group's L, as HL", "what_changes": "the ligand L", "here": "NMe₂"}], "method": {"slab": "The slab was cut from the bulk crystal, with five atomic planes. Its lowest layers are held at the bulk's places, and their cut bonds are capped with H. Its top was annealed with the learned potential PET-MAD-S 1.6, and r²SCAN+rVV10 then chose among several forms. The cell has r²SCAN+rVV10's own lattice constants. The crystal's own narrow channels run straight through the slab, to its held back. For this record DFT relaxed all but the 60 held atoms of the slab's 178 (Si₄₆C₄H₅₇N₇₁), in a periodic cell of 13.16 by 13.16 Å at 120° (1.50 nm²) that is 25 Å high.", "dft": "Plane-wave PAW DFT in our DFT code, with a cutoff of 510 eV (around which the plane waves fade out), the Γ point alone, Gaussian smearing of 0.01 eV and a dipole correction. Each gas is one molecule in a box, at the same cutoff. Structures were converged on r²SCAN+rVV10's own forces, to 0.03 eV/Å unless a doubt says otherwise, by our optimiser, in which a learned potential only chooses the next point. Each energy is then a single point with a search for lower electronic states, magnetic ones included. The values in HSE06-D3(BJ), rev-vdW-DF2 and RPBE are such single points on r²SCAN+rVV10's structures, and not those methods' own minima or saddles. RPBE has no dispersion term, so can put a state that dispersion binds, as it does a large adsorbed molecule, far too high.", "search": "Paths were searched with the potential PET-MAD (PET-MAD-S 1.6, learned from r²SCAN without spin), with D3(BJ) added. From 2 choices of reacting atoms it relaxed 220 poses with the bonds half made, tried to climb from 37 of them to saddles, and drove the bonds from 20 other starts, and found 14 paths, repeats included. One of the lowest paths was then tried in DFT. Each saddle has a negative curvature in DFT, and was followed down on both sides. A lower path, or another reaction altogether, may exist. Any barrier between the gas and the path's start wasn't searched for in DFT.", "clusters": "A value “on a cluster” is the slab's in HSE06-D3(BJ), plus the named method's less HSE06-D3(BJ)'s on C2H12N3Si, which is cut from each structure around the reacting atoms, with H on its 3 cut bonds. A gas is its own cluster. Those runs are our DFT code's, all-electron and scalar-relativistic, with the functionals in x2c-TZVPPall with added diffuse functions, and with no counterpoise correction. CCSD(T) is on restricted Hartree–Fock orbitals, with a frozen core and frozen natural orbitals, in x2c-TZVPPall, and MP2 adds the step to x2c-QZVPPall with diffuse functions, without extrapolating. Whatever the cluster leaves out, such as most of a molecule's binding by dispersion, stays the hybrid's.", "zero_point_terms": "They are harmonic, from the vibrations of 15 atoms at and around the reacting bonds, with all the others held. Each is for r²SCAN+rVV10's own states, and needn't suit a method whose value is between others.", "warnings": "The optimiser's points go through the program's interface for dynamics, which can warn of a trajectory's energy whenever the search jumps to an unrelated structure. A real change of electronic state at a given structure shows against its single point, and is then listed as a doubt."}, "known_errors": ["This sort of step hasn't been checked against measurements. Where 17 of our saddles' energies from the gas were set against experiments, mostly for small molecules on silicon and metals, r²SCAN+rVV10 was off by 0.38 eV on average (70% of their mean size), and too low in 16. On the same structures the error was 0.30 eV (55%) in rev-vdW-DF2, 0.28 eV (51%) in RPBE.", "In 97 random steps of this kind, searched with one potential, a second search with twice the tries found a path more than 0.1 eV lower, or one with no barrier, in 16, where barriers averaged 0.9 eV. Three slower ones hadn't ended, and neither search can find a mechanism that wasn't among its routes.", "On our structures, mostly of non-metals, VASP's single points repeated 133 of r²SCAN+rVV10's barriers to 0.008 eV on average (1% of their mean size), and 159 reaction energies to 0.012 eV (1%). A finer k-mesh moved such values by under 0.01 eV on average (under 1%), and by 0.17 eV at most.", "Energies are electronic ones, extrapolated to no smearing, with no zero-point, thermal or entropy terms and no spin–orbit coupling. They hold for this slab and coverage, and the slab's size wasn't varied for this case."], "doubts": ["Some of these results are doubtful; see the notes after them."], "reacting_bonds": {"site_and_mechanism": "at the ligand's N", "bonds_to_form": ["H179–N171"], "bonds_free_to_break_or_stay": ["Si159–N171"]}, "outcome": "One saddle was found on the path. The path's largest rise is from the path's start to the products apart.", "values": [{"quantity": "barrier, for a part of the step", "definition": "The energy of the saddle less that of the path's start.", "eV": {"r²SCAN+rVV10": 0.17, "CCSD(T) on a cluster": 0.21, "HSE06-D3(BJ)": 0.18, "rev-vdW-DF2": 0.09, "RPBE": 0.14, "ωB97M-V on a cluster": 0.21}, "agreement": "The slab's 3 methods with dispersion span 0.09 eV, or 53% of r²SCAN+rVV10's value.", "zero_point_term_to_add_eV": {"r²SCAN+rVV10": 0.03}}, {"quantity": "saddle's energy from the gas, for a part of the step", "definition": "The energy of the saddle less that of the reactants apart. It's negative where the saddle lies below the gas's level.", "eV": {"r²SCAN+rVV10": -0.08, "CCSD(T) on a cluster": 0.15, "HSE06-D3(BJ)": 0.11, "rev-vdW-DF2": -0.19, "RPBE": 0.2, "ωB97M-V on a cluster": 0.18}, "agreement": "The slab's 3 methods with dispersion disagree on the sign, and span 0.30 eV. RPBE, without dispersion, has the opposite sign to r²SCAN+rVV10. CCSD(T) on a cluster has the opposite sign to r²SCAN+rVV10. ωB97M-V on a cluster has the opposite sign to r²SCAN+rVV10.", "zero_point_term_to_add_eV": {"r²SCAN+rVV10": 0.12}}, {"quantity": "reverse barrier, for a part of the step", "definition": "The energy of the saddle less that of the path's end.", "eV": {"r²SCAN+rVV10": 0.11, "CCSD(T) on a cluster": null, "HSE06-D3(BJ)": 0.14, "rev-vdW-DF2": 0.18, "RPBE": 0.17, "ωB97M-V on a cluster": null}, "agreement": "The slab's 3 methods with dispersion span 0.07 eV, or 64% of r²SCAN+rVV10's value.", "zero_point_term_to_add_eV": {"r²SCAN+rVV10": -0.18}}, {"quantity": "largest rise", "definition": "Each method's own largest rise from one state to a later one, between the reactants and the products, among the states that it calculated. In r²SCAN+rVV10 it's from the path's start to the products apart.", "eV": null, "withheld_because": ["The path ends before the leaving molecule has parted, so the rise out of its well on the surface is unknown."]}, {"quantity": "adsorption energy", "definition": "The energy of the path's start less that of the reactants apart. It's negative where the gas binds, before it reacts. Only places near the reacting sites were searched.", "eV": {"r²SCAN+rVV10": -0.24, "CCSD(T) on a cluster": -0.05, "HSE06-D3(BJ)": -0.07, "rev-vdW-DF2": -0.28, "RPBE": 0.06, "ωB97M-V on a cluster": -0.03}, "agreement": "The slab's 3 methods with dispersion agree on the sign, and span 0.21 eV, or 88% of r²SCAN+rVV10's value. RPBE, without dispersion, has the opposite sign to r²SCAN+rVV10.", "zero_point_term_to_add_eV": {"r²SCAN+rVV10": 0.09}}, {"quantity": "reaction energy", "definition": "The energy of the products apart less that of the reactants apart. It's negative where the step releases energy. The surface after was relaxed from this path's end, and may not be in its lowest form.", "eV": {"r²SCAN+rVV10": 0.03, "CCSD(T) on a cluster": 0.18, "HSE06-D3(BJ)": 0.07, "rev-vdW-DF2": -0.15, "RPBE": -0.75, "ωB97M-V on a cluster": 0.22}, "agreement": "The slab's 3 methods with dispersion disagree on the sign, and span 0.22 eV.", "zero_point_term_to_add_eV": {"r²SCAN+rVV10": 0.23}}, {"quantity": "reaction energy before anything leaves", "definition": "The energy of the path's end less that of the reactants apart.", "eV": null, "withheld_because": ["At the path's end what is to leave hasn't yet parted from its centre, so that state isn't the product."]}, {"quantity": "desorption energy of what leaves", "definition": "The energy of the products apart less that of the path's end. It includes the surface's relaxation afterwards, and no barrier to it was searched for.", "eV": null, "withheld_because": ["At the path's end what is to leave hasn't yet parted from its centre, so that state isn't the product."]}], "notes": ["A separate search over sites and conformers found no product of this equation alone that lies more than 0.05 eV below this path's.", "No rate is given, since the barrier or the vibrations that were calculated don't support one.", "CCSD(T) on a cluster gave no energy for the path's end. A closed shell or a doublet on the cluster can't stand for the slab's spin.", "ωB97M-V on a cluster gave no energy for the path's end. A closed shell or a doublet on the cluster can't stand for the slab's spin."], "states": {"about": "All of these are r²SCAN+rVV10's, unless a key names another method. An atom's number is its place in the cell, and a bonded neighbour is any atom within about 1.3 times the sum of the covalent radii, which at a saddle can be a mere contact. Energies count from the surface before the step, with any arriving gas far away. An imaginary wavenumber is from DFT's curvature along a direction that the optimiser's model gave, so its size is a lower limit. Stiff vibrations are the harmonic ones above 1300 cm⁻¹, of the atoms around the reacting bonds alone. Atoms' moments are Hirshfeld's. A slab's gap and edges are those of the whole thin slab at its k-points, surface states and underside included, so they aren't the material's own. Where a molecule has no bound empty level, its LUMO is a state of its box. The dipole is the whole cell's, and is positive where its positive end is on top.", "in_order": [{"state": "the surface before the step", "is": "a minimum", "lengths_Å": {"Si159–N171": 1.72}, "bonded_neighbours_Å": {"Si159": "H160 1.49, N133 1.71, N171 1.72, N162 1.72", "N171": "C170 1.45, C172 1.45, Si159 1.72"}, "bader_charges_e": {"Si159": 3.12, "N171": -1.53}, "gap_eV": {"r²SCAN+rVV10": 3.73, "HSE06-D3(BJ)": 4.22}, "band_edges_from_the_vacuum_eV": {"r²SCAN+rVV10": {"highest_filled": -4.39, "lowest_empty": -0.66}, "HSE06-D3(BJ)": {"highest_filled": -4.98, "lowest_empty": -0.77}}, "dipole_e_Å": 0.64}, {"state": "the arriving gas", "is": "an atom of H", "bonded_neighbours_Å": {"H179": "none"}, "bader_charges_e": {"H179": 0.0}, "moments_muB": {"molecule": 1.0, "H179": 1.0}}, {"state": "the path's start", "is": "a minimum", "energy_eV": -0.24, "lengths_Å": {"H179–N171": 1.97, "Si159–N171": 1.75}, "bonded_neighbours_Å": {"Si159": "H160 1.49, N133 1.70, N162 1.72, N171 1.75", "N171": "C172 1.46, C170 1.46, Si159 1.75", "H179": "none"}, "bader_charges_e": {"Si159": 3.12, "N171": -1.45, "H179": -0.11}, "moments_muB": {"cell": 1.0, "H179": 0.61, "N171": 0.17}, "gap_eV": {"r²SCAN+rVV10": 2.53, "HSE06-D3(BJ)": 3.32}, "dipole_e_Å": 0.67}, {"state": "the saddle", "is": "a saddle", "energy_eV": -0.08, "lengths_Å": {"H179–N171": 1.33, "Si159–N171": 1.81}, "angles_deg": {"Si159–N171–H179": 112}, "imaginary_wavenumber_per_cm": 1002, "bonded_neighbours_Å": {"Si159": "H160 1.49, N133 1.69, N162 1.71, N171 1.81", "N171": "H179 1.33, C172 1.47, C170 1.48, Si159 1.81", "H179": "N171 1.33"}, "bader_charges_e": {"Si159": 3.1, "N171": -1.37, "H179": -0.1}, "moments_muB": {"cell": 1.0, "H179": 0.35, "N171": 0.17}, "gap_eV": {"r²SCAN+rVV10": 1.39, "HSE06-D3(BJ)": 1.55}, "dipole_e_Å": 0.6}, {"state": "the path's end", "is": "a minimum", "energy_eV": -0.18, "lengths_Å": {"H179–N171": 1.07, "Si159–N171": 1.87}, "bonded_neighbours_Å": {"Si159": "H160 1.48, N133 1.68, N162 1.70, N171 1.87", "N171": "H179 1.07, C172 1.49, C170 1.49, Si159 1.87", "H179": "N171 1.07"}, "bader_charges_e": {"Si159": 3.1, "N171": -1.34, "H179": 0.06}, "moments_muB": {"cell": 1.0, "H179": 0.16}, "gap_eV": {"r²SCAN+rVV10": 0.67, "HSE06-D3(BJ)": 0.66}, "dipole_e_Å": 0.28}, {"state": "the surface after the step", "is": "a minimum", "stiff_vibrations_per_cm": [2125, 3366], "bonded_neighbours_Å": {"Si159": "H160 1.50, N133 1.71, N162 1.74"}, "bader_charges_e": {"Si159": 2.24}, "moments_muB": {"cell": 1.0, "Si159": 0.63, "N162": 0.13}, "gap_eV": {"r²SCAN+rVV10": 2.03, "HSE06-D3(BJ)": 2.57}, "band_edges_from_the_vacuum_eV": {"r²SCAN+rVV10": {"highest_filled": -3.77, "lowest_empty": -1.74}, "HSE06-D3(BJ)": {"highest_filled": -4.18, "lowest_empty": -1.61}}, "dipole_e_Å": 0.63}, {"state": "the leaving gas", "is": "a molecule of C₂H₇N", "lengths_Å": {"H179–N171": 1.01}, "bonded_neighbours_Å": {"N171": "H179 1.01, C172 1.45, C170 1.45", "H179": "N171 1.01"}, "bader_charges_e": {"N171": -1.03, "H179": 0.34}, "homo_lumo_gap_eV": {"r²SCAN+rVV10": 5.15, "HSE06-D3(BJ)": 5.61}}]}, "structures": {"about": "Positions in Å of the reacting groups and the atoms that hold them, with the vacuum along +z. The slab is periodic in its plane, so two bonded atoms may be printed a cell apart. The minima and saddles are r²SCAN+rVV10's.", "the path's start": "N133 1.97 8.91 14.43; Si159 1.78 9.28 16.08; H160 2.10 10.73 16.27; N162 0.26 9.08 16.83; C170 4.25 8.05 16.42; N171 2.89 8.22 16.93; C172 2.86 8.21 18.39; H173 4.24 7.94 15.34; H174 4.69 7.14 16.85; H175 4.89 8.90 16.69; H176 3.52 8.98 18.81; H177 1.85 8.38 18.75; H178 3.20 7.24 18.76; H179 2.31 6.39 16.48", "the saddle": "N133 1.97 8.88 14.42; Si159 1.81 9.23 16.07; H160 2.24 10.63 16.33; N162 0.31 9.06 16.87; C170 4.27 7.99 16.33; N171 2.89 8.03 16.87; C172 2.93 8.11 18.34; H173 4.24 7.81 15.26; H174 4.81 7.16 16.81; H175 4.78 8.93 16.53; H176 3.58 8.92 18.67; H177 1.92 8.27 18.73; H178 3.30 7.15 18.72; H179 2.50 6.78 16.65", "the path's end": "N133 1.95 8.89 14.42; Si159 1.72 9.32 16.03; H160 2.16 10.70 16.30; N162 0.25 9.08 16.83; C170 4.29 8.25 16.37; N171 2.92 8.23 16.96; C172 2.96 8.55 18.41; H173 4.26 7.85 15.36; H174 4.95 7.63 16.98; H175 4.65 9.28 16.36; H176 3.40 9.54 18.54; H177 1.95 8.53 18.81; H178 3.57 7.80 18.91; H179 2.62 7.21 16.89"}, "notes_on_the_results": {"doubts": ["Si159–N171 is still whole at the path's end. No saddle was sought for its breaking, so the saddles given are those of other parts of the step."]}, "run_times": ["search for the lowest product with the learned potential PET-MAD and D3(BJ), 2 runs (179 to 188 atoms): 751 to 1,003 s each on 16 vCPUs (AMD EPYC, Intel Xeon).", "first guesses at the step's saddles with the learned potential PET-MAD and D3(BJ) (188 atoms): 874 s on 16 vCPUs (AMD EPYC).", "relaxations with a learned potential, and not DFT (178 atoms): 65 s on one shared H100.", "checks of the proposed structures with the learned potential PET-MAD and D3(BJ) (188 atoms): 111 s on 8 vCPUs (AMD EPYC).", "r²SCAN+rVV10 relaxation in our DFT code, with the learned potential PET-MAD choosing the steps, 11 runs (159 to 179 atoms): 33 to 1,001 s each on 16 vCPUs (AMD EPYC, AMD EPYC 9755, Intel Xeon).", "r²SCAN+rVV10 single point in our DFT code, with a search for lower electronic states, 14 runs (159 to 179 atoms): 46 to 459 s each on 16 vCPUs (AMD EPYC, Intel Xeon).", "r²SCAN+rVV10 relaxation of a molecule in our DFT code, with the learned potential PET-MAD choosing the steps, 4 runs (1 to 29 atoms): 18 to 38 s each on 8 vCPUs (AMD EPYC).", "r²SCAN+rVV10 single point of a molecule in our DFT code, with a search for lower electronic states, 4 runs (1 to 29 atoms): 30 to 42 s each on 8 vCPUs (AMD EPYC).", "search for the step's paths with the learned potential PET-MAD and D3(BJ) (179 atoms): 4,188 s on 16 vCPUs (AMD EPYC).", "r²SCAN+rVV10 search for saddles and their ends in our DFT code, with the learned potential PET-MAD choosing the steps (179 atoms): 3,508 s on 16 vCPUs (AMD EPYC 9755).", "rev-vdW-DF2 single point of a molecule in our DFT code, with a search for lower electronic states, 2 runs (1 to 10 atoms): 10 to 20 s each on 8 vCPUs (AMD EPYC).", "RPBE single point of a molecule in our DFT code, with a search for lower electronic states, 2 runs (1 to 10 atoms): 7 to 23 s each on 8 vCPUs (AMD EPYC).", "HSE06-D3(BJ) single point of a molecule in our DFT code, with a search for lower electronic states, 2 runs (1 to 10 atoms): 8 to 16 s each on 8 vCPUs (AMD EPYC).", "rev-vdW-DF2 single point in our DFT code, with a search for lower electronic states (178 atoms): 55 s on 16 vCPUs (AMD EPYC).", "RPBE single point in our DFT code, with a search for lower electronic states (178 atoms): 34 s on 16 vCPUs (AMD EPYC).", "HSE06-D3(BJ) single point in our DFT code, with a search for lower electronic states (178 atoms): 20 s on one H100.", "rev-vdW-DF2 single points on 4 structures in our DFT code, with a search for lower electronic states (179 atoms): 681 s on 16 vCPUs (Intel Xeon).", "RPBE single points on 4 structures in our DFT code, with a search for lower electronic states (179 atoms): 378 s on 16 vCPUs (AMD EPYC).", "HSE06-D3(BJ) single points on 4 structures in our DFT code, with a search for lower electronic states (179 atoms): 953 s on 16 vCPUs (AMD EPYC).", "r²SCAN+rVV10 force constants by finite differences in our DFT code, 5 runs (169 to 179 atoms): 707 to 3,235 s each on 16 vCPUs (AMD EPYC, Intel Xeon).", "r²SCAN+rVV10 force constants by finite differences in our DFT code, 2 runs (1 to 10 atoms): 24 to 265 s each on 8 vCPUs (AMD EPYC).", "single points of a molecule or a capped cluster in HSE06-D3(BJ), ωB97M-V, r²SCAN+rVV10, in a triple-zeta basis, in our DFT code, 6 runs (1 to 18 atoms): 3 to 44 s each on 8 vCPUs (AMD EPYC, Intel Xeon).", "CCSD(T) of a molecule or a capped cluster in a triple-zeta basis, with MP2 in a quadruple-zeta one, in our DFT code, 3 runs (17 to 18 atoms): 52 to 386 s each on 16 vCPUs (AMD EPYC, Intel Xeon).", "CCSD(T) of a molecule or a capped cluster in a triple-zeta basis, with MP2 in a quadruple-zeta one, in our DFT code, 3 runs (1 to 10 atoms): 2 to 61 s each on 8 vCPUs (AMD EPYC, Intel Xeon)."]}